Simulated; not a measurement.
{"formula": "Zr2NbIn", "space_group": "P4/mmm", "property": "electric field gradients and quadrupole couplings", "method": {"name": "r²SCAN", "program": "dft", "known_error": "In our tests on 74 crystals, 83 quadrupole couplings of various elements lay typically 10% from the measured ones, and within 25% four times in five, though small ones can be far off."}, "notes": ["The gradients are for atoms at rest. Vzz is the tensor's principal value of largest size. A coupling is the size of eQVzz/h, for the isotope's tabulated quadrupole moment Q (Stone, IAEA, INDC(NDS)-0833, 2021).", "Spin–orbit coupling is left out, which can move the gradients at and beside In. In our tests it moved some heavy elements' by next to nothing, and Bi's in Bi₂Se₃ by over half."], "caution": "Some of these results are doubtful; see the notes after them.", "structure": {"cell": {"a": 3.558, "c": 6.74}, "sites": [["Zr", "2g", 0, 0, 0.2329], ["Nb", "1c", 0.5, 0.5, 0], ["In", "1d", 0.5, 0.5, 0.5]], "relaxed_in": "r²SCAN", "starting_structure": "a calculated one from the Alexandria database"}, "values": {"sites": {"Zr": {"Vzz_1e21_V_per_m2": 2.47, "asymmetry": 0.0, "isotope": "91Zr", "quadrupole_coupling_size_MHz": 10.5, "highest_NQR_line_MHz": 3.16}, "Nb": {"Vzz_1e21_V_per_m2": 8.37, "asymmetry": 0.0, "isotope": "93Nb", "quadrupole_coupling_size_MHz": 64.8, "highest_NQR_line_MHz": 10.8}, "In": {"Vzz_1e21_V_per_m2": -8.0, "asymmetry": 0.0, "Vzz_axis": "along c (towards a neighbouring Nb)", "isotope": "115In", "quadrupole_coupling_size_MHz": 149, "highest_NQR_line_MHz": 24.9}}}, "ground_state": {"method": "r²SCAN", "program": "dft", "energy_above_hull_meV_per_atom": 42, "magnetic_order": "none"}, "notes_on_the_results": {"notes": ["By Löwdin's projections, In's p orbital along the axis of Vzz holds 0.91 electrons, and the two across it 0.79 each on average. These counts move charge from anions to cations, so they compare only between sites with like neighbours, and to about 0.03 electron. In our tests an imbalance of under 0.2 electron followed the gradient poorly.", "At Zr and Nb, a coarser mesh of k-points may change the gradient by up to a quarter, or by 0.04 × 10²¹ V/m² where it is small."]}, "run_times": {"this_property": ["r²SCAN single point with electric field gradients (4 atoms, 11,638 k-points): 14 s on 16 vCPUs (AMD EPYC).", "r²SCAN single point with electric field gradients (4 atoms, 4,608 k-points): 25 s on 4 vCPUs (AMD EPYC).", "r²SCAN single point (4 atoms, 2,366 k-points): 21 s on 4 vCPUs (AMD EPYC).", "Together these used 6.8 vCPU-minutes."]}}